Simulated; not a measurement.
{"formula": "RbRaVS4", "space_group": "P2_1/m", "property": "electric field gradients and quadrupole couplings", "method": {"name": "r²SCAN+rVV10", "program": "dft", "known_error": "In our tests on 74 crystals, 83 quadrupole couplings of various elements lay typically 10% from the measured ones, and within 25% four times in five, though small ones can be far off."}, "notes": ["The gradients are for atoms at rest. Vzz is the tensor's principal value of largest size. A coupling is the size of eQVzz/h, for the isotope's tabulated quadrupole moment Q (Stone, IAEA, INDC(NDS)-0833, 2021). A site's number counts its element's sites in the structure's order.", "We haven't compared a gradient at Ra with measurement, so the known error doesn't cover it.", "The values leave out spin–orbit coupling.", "The remaining notes are on the crystal's structure and ground state.", "Nearly all the compounds of Ra from which the hull is built are copies of like elements' compounds, so a missing competing phase is likelier than usual.", "The gap in r²SCAN+rVV10 is typically 20 to 30% too narrow, by our tests."], "caution": "Some of these results are doubtful; see the notes after them.", "structure": {"cell": {"a": 6.777, "b": 6.811, "c": 9.354, "beta": 108.96}, "sites": [["Rb", "2e", 0.1686, 0.25, 0.4115], ["Ra", "2e", 0.2804, 0.25, 0.9687], ["V", "2e", 0.6739, 0.25, 0.7796], ["S", "2e", 0.829, 0.25, 0.0247], ["S", "2e", 0.8935, 0.25, 0.66], ["S", "4f", 0.5239, 0.0009, 0.2757]], "relaxed_in": "r²SCAN+rVV10", "starting_structure": "a guess, made by putting other elements into another crystal's structure, with its cell estimated from like compounds, by learned potentials and a fit to DFT's volumes"}, "values": {"sites": {"Rb": {"Vzz_1e21_V_per_m2": -1.64, "asymmetry": 0.22, "isotope": "87Rb", "quadrupole_coupling_size_MHz": 5.28, "highest_NQR_line_MHz": 2.66}, "Ra": {"Vzz_1e21_V_per_m2": -13.9, "asymmetry": 0.77}, "V": {"Vzz_1e21_V_per_m2": -1.67, "asymmetry": 0.66, "Vzz_axis": "at 19° to its shortest bond (to S)", "isotope": "51V", "quadrupole_coupling_size_MHz": 2.09, "highest_NQR_line_MHz": 0.428}, "S1": {"Vzz_1e21_V_per_m2": 1.76, "asymmetry": 0.1, "isotope": "33S", "quadrupole_coupling_size_MHz": 2.95, "highest_NQR_line_MHz": 1.48}, "S2": {"Vzz_1e21_V_per_m2": 1.35, "asymmetry": 0.86, "isotope": "33S", "quadrupole_coupling_size_MHz": 2.26, "highest_NQR_line_MHz": 1.26}, "S3": {"Vzz_1e21_V_per_m2": 0.72, "asymmetry": 0.51, "isotope": "33S", "quadrupole_coupling_size_MHz": 1.21, "highest_NQR_line_MHz": 0.629}}}, "ground_state": {"method": "r²SCAN+rVV10", "program": "dft", "energy_above_hull_meV_per_atom": 0, "magnetic_order": "none"}, "notes_on_the_results": {"notes": ["By Löwdin's projections, V's d orbitals hold 3.72 electrons, and dxy + dx²−y² − (dxz + dyz)/2 − dz² is −0.07, with z along the axis of Vzz. These counts move charge from anions to cations, so they compare only between sites with like neighbours, and to about 0.03 electron. A positive imbalance makes Vzz more positive, but uneven p orbitals, which aren't counted, often outweigh it.", "Where the asymmetry is near 1, Vzz's sign and axis say little."]}, "run_times": {"this_property": ["r²SCAN+rVV10 single point with electric field gradients (14 atoms, 96 k-points): 9 s on 16 vCPUs (AMD EPYC).", "r²SCAN+rVV10 single point (14 atoms, 96 k-points): 29 s on 16 vCPUs (Intel Xeon).", "Together these used 10 vCPU-minutes."]}}